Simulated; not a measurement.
{"formula": "Hg3Te2Se", "space_group": "Imm2", "property": "surface energy and work function", "of": {"face": "(0 1 1)", "terminations": ["Hg, with Te at 0.37 Å beneath it as cut", "Te, with Hg at 0.57 Å beneath it as cut"]}, "method": {"name": "r²SCAN+rVV10 on a slab", "program": "dft", "known_error": "In our r²SCAN tests, work functions were 0.2 eV too low on average and up to 0.7 (37 faces of 16 crystals), and five elements' mean surface energies within 21% of measurement; compounds' are untested."}, "notes": ["The surface stress is rough: in our test on one face of a metal, it went from 0.8 to 1.9 N/m with the mesh and the thickness.", "The cut breaks 8.8 Hg–Te (2.81 to 2.82 Å) bonds per nm², for the two new faces together.", "The slab's two sides differ, so its energy and stress are their means, and any pair of numbers is in the order of the terminations.", "The slab is bare and stoichiometric. A learned potential (PET-OMat) chose its cut and starting positions, from which r²SCAN+rVV10 relaxed it, with its middle held. A reconstruction may have been missed, and no other thickness was tried.", "The values leave out spin–orbit coupling."], "caution": "Some of these results are doubtful; see the notes after them.", "structure": {"cell": {"a": 4.53, "b": 13.592, "c": 6.381}, "sites": [["Hg", "2a", 0, 0, 0], ["Hg", "4d", 0, 0.3414, 0.0251], ["Te", "4d", 0, 0.166, 0.2644], ["Se", "2b", 0, 0.5, 0.2698]], "relaxed_in": "r²SCAN+rVV10", "starting_structure": "a calculated one from the Alexandria database", "slab": {"atoms": 36, "thickness_A": 17.3, "surface_cell": {"a": 7.84, "b": 9.06, "gamma": 106.8}}}, "values": {"mean_surface_energy_J_per_m2": 0.48, "work_function_eV": [3.6, 4.1], "mean_tensile_surface_stress_averaged_over_directions_N_per_m": -0.1, "outer_atoms_move_out_from_slab_middle_A": [{"Hg": -0.94}, {"Te": 0.16}]}, "ground_state": {"method": "r²SCAN+rVV10", "program": "dft", "energy_above_hull_meV_per_atom": 14, "magnetic_order": "none"}, "notes_on_the_results": {"notes": ["Relaxing forms new Te–Te bonds of 2.79 Å, and doubles the face's cell.", "It moves Hg atoms by up to 1.1 Å, so the values are of a face that has rearranged, and may no longer end as it was cut.", "The final run, on a finer mesh than the relaxation's, leaves forces of up to 0.08 eV/Å, so the moves are rough.", "Another cut of this face gives 0.43 J/m², as the mean of its two sides.", "The remaining notes are on the crystal's structure and ground state.", "The ground state's bands, in r²SCAN+rVV10, touch or overlap only slightly, and that functional can close a real gap."]}, "run_times": {"this_property": ["The learned potential PET-OMat, first guess at the structure, which DFT may not use (6 atoms): 12 s on 4 vCPUs (AMD EPYC).", "The learned potential PET-OMat, screening and relaxations of candidate slabs, 3 runs (at most 112 atoms): from 25 s (1 face) to 6.7 min (14 faces) on 16 vCPUs, summing to 8.4 min.", "r²SCAN+rVV10 relaxation in a fixed cell (12 atoms, 48 k-points, cell with vacuum, 8 steps): 2.2 min on 4 vCPUs (Intel Xeon 6975P-C).", "r²SCAN+rVV10 relaxation in a fixed cell, 4 runs (cell with vacuum): from 2.7 min (36 atoms, 20 k-points, 7 steps) to 6.8 min (60 atoms, 12 k-points, 15 steps) on 16 vCPUs (AMD EPYC), summing to 15 min.", "r²SCAN+rVV10 relaxation in a fixed cell (60 atoms, 12 k-points, cell with vacuum, 6 steps): 10 s on one H100 GPU.", "r²SCAN+rVV10 single point, 2 runs (12 atoms): 68 s (108 k-points, cell with vacuum) and 3.4 min (567 k-points) on 4 vCPUs.", "r²SCAN+rVV10 single point, 7 runs: from 27 s (6 atoms, 1,080 k-points) to 7.2 min (60 atoms, 27 k-points, cell with vacuum) on 16 vCPUs, summing to 20 min.", "r²SCAN+rVV10 single point with band energies (60 atoms, 27 k-points, bands at 10 k-points, cell with vacuum): 10 s on one H100 GPU.", "Together these used 12 vCPU-hours and 20 s of an H100.", "These runs were for 6 cuts of its faces together."]}}